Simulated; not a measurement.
{"formula": "IrCuSn4", "space_group": "I4/mcm", "property": "optical response and colour of a metal", "method": {"name": "r²SCAN", "program": "dft", "known_error": "In our tests on 21 metals, its reflectance near 633 nm missed the measured one by 4 percentage points in the median, but by 19 to 28 in copper, TiN and AuAl₂, and in an earlier test by 38 in VN."}, "notes": ["The spectrum is that of independent particles, without local fields or spin–orbit coupling. The free electrons' damping isn't calculated, but taken as 0.1 eV. The transitions between bands are smeared by 0.1 eV, and their lifetimes, which would smooth peaks and dips, are left out.", "A reflectance is a flat surface's at normal incidence, and the colour is that of its mirror reflection in daylight. They and ε are means over polarisations. The film is free-standing and has that mean ε, and the sunlight is AM1.5G. The sphere is far smaller than the wavelength, and a value for a range is a mean over photon energy.", "The lowest plasmon is taken as the first energy at which ε₁ rises through zero with an ε₂ under 2, or under 5 if that zero is sharp. The strongest peak of energy loss can lie far higher. Over 8 eV ε₁ often grazes zero, so the plasmon can be many eV wide, and another zero could have counted. Its energy hasn't been tested against measurement.", "The remaining notes are on the crystal's structure and ground state.", "r²SCAN puts grey tin, the reference for Sn, about 0.1 eV per atom too far below white tin, the metal (against the real difference in Mehl et al., arXiv:2010.07168). So a metal's formation energy can be about 0.1 eV too high for each Sn atom, as our fit to measured intermetallics also finds, with a wide scatter. That changes its energy above the hull only where elemental Sn is a competing phase."], "values": {"unscreened_plasma_energy_of_free_electrons_eV": 2.48, "least_unscreened_plasma_energy_over_polarisations_eV": 2.05, "polarisation_of_plasmon_and_onset": "along c", "lowest_plasmon_eV": 14.24, "interband_onset_eV": null, "reflectance_percent": {"450 nm": 59, "550 nm": 60, "633 nm": 59, "650 nm": 60}, "permittivity_at_633_nm": {"ε1": 7.3, "ε2": 33}, "interband_ε2": {"0.5 eV": 35, "0.75 eV": 27, "1 eV": 42, "1.25 eV": 41, "1.5 eV": 35, "2 eV": 32, "3 eV": 24, "5 eV": 12}, "colour_CIELAB": {"L*": 82, "a*": -1, "b*": 0, "C*": 1}, "sunlight_absorbed_by_an_opaque_piece_percent": 40, "daylight_through_a_10_nm_film_percent": 13, "width_of_hyperbolic_range_eV": 0.0, "absorption_of_a_small_sphere_in_water_um2_per_um3": {"400 to 700 nm": 9.3, "700 to 1350 nm": 2.9}, "mean_interband_ε2_from_800_to_2500_nm": 36}, "structure": {"cell": {"a": 6.617, "c": 11.175}, "sites": [["Ir", "4a", 0, 0, 0.25], ["Cu", "4c", 0, 0, 0], ["Sn", "16l", 0.1575, 0.6575, 0.1326]], "relaxed_in": "r²SCAN", "starting_structure": "a calculated one from the Alexandria database"}, "ground_state": {"method": "r²SCAN", "program": "dft", "energy_above_hull_meV_per_atom": 85, "magnetic_order": "none"}, "notes_on_the_results": {"notes": ["The free electrons' plasma energy is 2.48 eV (2.0 across c and 3.2 along c). The plasmon is given for light polarised along c, where the crystal conducts best. That polarisation's ε₁ first rises through zero at 0.69 eV, but with an ε₂ of 40 that is too damped to count as a plasmon. The lowest zero that is sharp, or has little loss, is the plasmon at 14.24 eV.", "Up to 8 eV, the mean ε₂ of the transitions between bands has a local peak of 42 at 1.1 eV. For light polarised along c, the ε₂ of the transitions between bands is already over 1 at 0.3 eV, the lowest energy that is looked at, so no onset is given. A clear window, in which it stays under 1 just above the plasmon, is looked for only where the plasmon lies under 5 eV.", "At 633 nm, by axis, ε is 12 + 34i across c and −2.4 + 31i along c. Depending on the polarisation, it reflects 58% across c and 62% along c, a contrast of 4 points.", "The absorption of a small sphere of it in water has no strong, clear peak between 0.5 and 5 eV, but rises to 42 μm² per μm³ by 5 eV. The sphere's plasmon needs ε₁ near −3.5 and a small ε₂.", "From 1.25 eV to 2.79 eV, ε₁ is negative for one polarisation and positive for another, and that is the widest of several such stretches. But to count as hyperbolic it has to be larger in size than ε₂ in both, and no such range is 0.05 eV wide. Within that stretch it comes nearest at 2.26 eV, where ε is 8.0 + 32i across c and −6.8 + 28i along c."]}, "run_times": {"this_property": ["r²SCAN single point with independent-particle optics (12 atoms, 245 k-points, 175 bands, k·p interpolation between the k-points): 2.7 min on 4 vCPUs (Intel Xeon)."]}}